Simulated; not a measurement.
{"material": "Au₃In on AlGaN₂(10-10)", "family": "contacts to nitride semiconductors", "design": {"semiconductor": "AlGaN2", "face": "(10-10)", "contact": "Au3In"}, "name": "Au₃In on AlGaN₂(10-10)", "semiconductor": "AlGaN2", "semiconductor_face": "(10-10)", "contact": "Au3In", "contact_structure": "relaxed from COD 1510500", "contact_space_group": "Pmmn", "spin": "none, so any magnetic order is left out", "terminating_element": null, "segregated_element": null, "method": "Periodic cells of alternating semiconductor and contact, each with two interfaces and its own orientation of the contact, which takes the strain. The learned potential PET-MAD chose each cell's endings and arrangement. Our DFT code then relaxed all but the semiconductor's middle in r²SCAN (PAW, 480 eV). A barrier joins r²SCAN's Fermi level to the bulk's HSE06 band edges through the electrostatic potential in that middle, with spin–orbit coupling in the valence edge. It is the named face's, and the interface energy is the mean of that face's and the opposite one's. The interface energy is against the bulk semiconductor and the strained contact, whose strain energy is the learned potential's, at the chemical potentials given, which are in the middle of any range that is left free, and against the pure element for any added atoms. That with no reservoir has each cell at the potentials that favour it least, of those that the two crystals allow with the difference between the two mixed elements held as given. A relaxation has settled once its forces are under 0.12 eV/Å and the next step promises under 0.03 eV, or once they are under 0.35 eV/Å and two steps have gained under 0.03 eV.", "check_against_measurements": {"summary": "This method failed its comparison with measurements on such contacts. Against published electron barriers of 13 contacts on GaN and AlN, it was 1.16 eV off (root mean square), though studies of n-type and p-type layers differ by more than that among themselves. Within one study, the difference between two contacts was 1.00 eV off, which is worse than the 0.42 eV of predicting none. AlGaN₂, BN, most compounds and interface energies are unchecked. That comparison came before the search was made to favour stoichiometric faces, and a rerun of most of its cases was still worse than predicting none. The calculated gaps of GaN and AlN are 3.15 and 5.61 eV, against a measured 3.43 (Liu et al., MRS Proceedings) and 6.02 (Physical Review B 82, 075208, 2010). So these values are this method's, and aren't known to be a real contact's.", "properties": {}}, "notes": ["this face is nonpolar, but the ordered crystal's two sides differ, so the barrier is one side's, and is rough, as the potential's slope in the semiconductor's middle is followed in a straight line to the face", "every interface is clean and at 0 K; the search lets the outer 3 to 4 Å of each crystal mix, which for a reactive metal can take up most or all of the contact, as that may be only 11 Å thick", "the search is short and can miss the lowest arrangement, and the barriers have no image lowering or band bending", "the k-mesh is shifted to leave out the zone's centre, so states at a band's very edge aren't sampled; a negative barrier means that the Fermi level lies in the band, and its size is rough", "VASP supplied the band edges' small steps from the k-mesh to the true extrema, and the spin–orbit shift", "the two mixed elements' chemical potentials differ as the energies of formation of AlN and GaN do, or as nearly as the contact allows", "in choosing the cells, any more or less N than a stoichiometric face has was priced at whichever end of the semiconductor's range of chemical potentials favours it least", "AlGaN₂ is an ordered crystal, which stands for the alloy with equal parts"], "electron_barrier_eV": 1.93, "hole_barrier_eV": 2.25, "hse06_band_gap_eV": 4.18, "interface_energy_J_per_m2": 1.39, "interface_energy_with_no_reservoir_J_per_m2": 1.47, "values_are": "means over the cells", "cells_without_a_result": 0, "barrier_standard_error_eV": 0.19, "barrier_standard_error_is": "from the 0.27 eV by which such a contact's cells usually scatter", "chemical_potentials_against_the_elements_eV": {"Al": -2.6, "Ga": -0.65, "N": -0.65, "Au": -0.1, "In": -0.29}, "cells": [{"contact_face": "(010)", "contact_strains_percent": [-0.2, -1.1], "area_angstrom2": 48.1, "formula": "Al27Au29Ga27In13N54", "electron_barrier_eV": 1.83, "hole_barrier_eV": 2.35, "interface_energy_J_per_m2": 1.29, "rough_electron_barrier_at_the_opposite_face_eV": 1.66, "k_mesh": [6, 4, 1], "largest_force_eV_per_angstrom": 0.109, "relaxation_settled": true, "thickest_mixed_layer_angstrom": 0.0, "contact_atoms": 42, "contact_atoms_over_3.6_angstrom_from_the_semiconductors": 30, "structure_from_the_learned_potential": {"lattice_angstrom": [[0.0, 5.098, 0.0], [-9.436, 0.0, 0.0], [-3.719, -0.073, 41.85]], "species": ["In", "In", "Au", "Au", "Au", "Au", "Au", "In", "In", "Au", "N", "Al", "N", "Al", "Al", "N", "Ga", "N", "N", "N", "Ga", "Ga", "N", "Al", "Al", "Al", "N", "N", "N", "N", "N", "Ga", "Ga", "Ga", "Al", "N", "Al", "N", "Al", "N", "Ga", "N", "Ga", "N", "Ga", "N", "Al", "N", "Al", "N", "Al", "N", "Ga", "N", "Ga", "N", "Ga", "N", "Al", "N", "Al", "N", "Al", "N", "Ga", "N", "Ga", "N", "Ga", "N", "Al", "N", "Al", "N", "Al", "N", "Ga", "N", "Ga", "N", "Ga", "N", "Al", "N", "Al", "N", "Al", "N", "Ga", "N", "Ga", "N", "Ga", "N", "Al", "Al", "Al", "N", "N", "N", "N", "N", "N", "Ga", "Ga", "Ga", "Al", "Al", "Al", "N", "N", "N", "N", "N", "N", "Ga", "Ga", "Ga", "In", "In", "In", "Au", "Au", "Au", "Au", "Au", "Au", "In", "In", "Au", "Au", "Au", "Au", "Au", "In", "In", "Au", "Au", "Au", "Au", "Au", "Au", "In", "In", "Au", "Au", "Au", "Au", "Au", "Au"], "cartesian_positions_angstrom": [[-7.817, 2.188, -16.052], [-3.09, 2.108, -15.997], [-5.504, 3.869, -15.952], [-0.659, 3.892, -15.916], [-1.648, 0.212, -13.64], [-4.692, 0.247, -13.637], [-7.827, 0.468, -13.638], [-6.059, 2.726, -13.475], [-0.227, 2.663, -13.471], [-3.144, 2.699, -13.428], [-0.003, 3.207, -11.362], [-9.431, 5.073, -11.335], [-6.29, 3.21, -11.355], [-6.297, 5.077, -11.327], [-3.144, 5.088, -11.314], [-3.147, 3.235, -11.279], [-7.865, 2.542, -10.474], [-1.559, 0.594, -10.442], [-4.729, 0.595, -10.441], [-7.866, 0.584, -10.443], [-1.572, 2.55, -10.438], [-4.72, 2.55, -10.437], [-7.865, 3.203, -8.654], [-1.568, 5.098, -8.604], [-4.721, 5.098, -8.602], [-7.864, 5.095, -8.604], [-1.567, 3.209, -8.626], [-4.724, 3.209, -8.625], [-3.145, 0.582, -7.724], [-6.294, 0.581, -7.72], [-9.434, 0.581, -7.72], [-9.431, 2.546, -7.716], [-6.297, 2.546, -7.716], [-3.145, 2.549, -7.714], [-6.291, 0.008, -5.893], [-6.293, 3.211, -5.908], [-3.145, 0.008, -5.894], [-3.146, 3.212, -5.907], [-9.435, 0.008, -5.893], [-9.435, 3.211, -5.908], [-7.864, 2.55, -4.994], [-7.864, 0.584, -4.994], [-4.718, 2.55, -4.994], [-4.718, 0.584, -4.994], [-1.573, 2.55, -4.994], [-1.573, 0.584, -4.994], [-4.718, 0.012, -3.178], [-4.718, 3.217, -3.178], [-1.573, 0.012, -3.178], [-1.573, 3.217, -3.178], [-7.864, 0.012, -3.178], [-7.864, 3.217, -3.178], [-6.291, 2.55, -2.27], [-6.291, 0.584, -2.27], [-3.145, 2.55, -2.27], [-3.145, 0.584, -2.27], [-9.436, 2.55, -2.27], [-9.436, 0.584, -2.27], [-3.145, 0.012, -0.454], [-3.145, 3.217, -0.454], [-9.436, 0.012, -0.454], [-9.436, 3.217, -0.454], [-6.291, 0.012, -0.454], [-6.291, 3.217, -0.454], [-4.718, 2.55, 0.454], [-4.718, 0.584, 0.454], [-1.573, 2.55, 0.454], [-1.573, 0.584, 0.454], [-7.864, 2.55, 0.454], [-7.864, 0.584, 0.454], [-1.573, 0.012, 2.27], [-1.573, 3.217, 2.27], [-7.864, 0.012, 2.27], [-7.864, 3.217, 2.27], [-4.718, 0.012, 2.27], [-4.718, 3.217, 2.27], [-3.145, 2.55, 3.178], [-3.145, 0.584, 3.178], [-9.436, 2.55, 3.178], [-9.436, 0.584, 3.178], [-6.291, 2.55, 3.178], [-6.291, 0.584, 3.178], [-9.436, 0.012, 4.994], [-9.436, 3.217, 4.994], [-6.291, 0.012, 4.994], [-6.291, 3.217, 4.994], [-3.145, 0.012, 4.994], [-3.145, 3.217, 4.994], [-1.571, 2.552, 5.896], [-1.575, 0.588, 5.901], [-7.862, 2.552, 5.898], [-7.865, 0.588, 5.903], [-4.718, 2.553, 5.898], [-4.72, 0.589, 5.902], [-1.578, 5.111, 7.701], [-4.723, 5.113, 7.704], [-7.868, 5.108, 7.705], [-1.562, 3.216, 7.729], [-4.715, 3.218, 7.731], [-7.856, 3.214, 7.732], [-0.01, 0.582, 8.611], [-3.153, 0.592, 8.611], [-6.298, 0.585, 8.613], [-3.136, 2.552, 8.614], [-9.425, 2.543, 8.623], [-6.283, 2.546, 8.628], [-0.026, 5.1, 10.406], [-6.302, 5.105, 10.412], [-3.166, 5.129, 10.416], [-3.111, 3.243, 10.454], [-9.393, 3.212, 10.473], [-6.267, 3.221, 10.48], [-7.895, 0.57, 11.254], [-4.748, 0.631, 11.262], [-1.602, 0.628, 11.27], [-1.539, 2.561, 11.35], [-4.676, 2.572, 11.355], [-7.816, 2.502, 11.396], [-8.04, 5.012, 13.331], [-1.771, 0.226, 13.43], [-4.862, 0.375, 13.456], [-3.713, 2.967, 13.764], [-0.63, 2.926, 13.79], [-7.0, 2.508, 13.893], [-0.018, 0.865, 15.563], [-6.463, 4.87, 15.613], [-3.105, 0.938, 15.756], [-4.153, 3.467, 16.597], [-0.003, 3.47, 16.711], [-6.809, 2.262, 16.787], [-4.444, 1.216, 18.279], [-9.192, 1.185, 18.347], [-6.812, 4.665, 18.355], [-2.103, 4.688, 18.11], [-6.795, 2.114, 19.774], [-2.108, 2.137, 19.68], [-4.415, 3.812, 19.785], [-9.208, 3.793, 19.798], [-6.812, 4.691, 21.319], [-2.09, 4.728, 21.297], [-4.455, 1.271, 21.32], [-9.156, 1.278, 21.32], [-4.458, 3.859, 22.879], [-9.163, 3.856, 22.876], [-6.803, 2.183, 22.851], [-2.095, 2.196, 22.782], [-4.473, 1.245, 24.408], [-9.152, 1.241, 24.39], [-6.806, 4.634, 24.52], [-2.093, 4.726, 24.404]]}, "structure_relaxed_in_r2scan": {"lattice_angstrom": [[0.0, 5.098, 0.0], [-9.436, 0.0, 0.0], [-3.741, -0.111, 41.712]], "species": ["In", "In", "Au", "Au", "Au", "Au", "Au", "In", "In", "Au", "N", "Al", "N", "Al", "Al", "N", "Ga", "N", "N", "N", "Ga", "Ga", "N", "Al", "Al", "Al", "N", "N", "N", "N", "N", "Ga", "Ga", "Ga", "Al", "N", "Al", "N", "Al", "N", "Ga", "N", "Ga", "N", "Ga", "N", "Al", "N", "Al", "N", "Al", "N", "Ga", "N", "Ga", "N", "Ga", "N", "Al", "N", "Al", "N", "Al", "N", "Ga", "N", "Ga", "N", "Ga", "N", "Al", "N", "Al", "N", "Al", "N", "Ga", "N", "Ga", "N", "Ga", "N", "Al", "N", "Al", "N", "Al", "N", "Ga", "N", "Ga", "N", "Ga", "N", "Al", "Al", "Al", "N", "N", "N", "N", "N", "N", "Ga", "Ga", "Ga", "Al", "Al", "Al", "N", "N", "N", "N", "N", "N", "Ga", "Ga", "Ga", "In", "In", "In", "Au", "Au", "Au", "Au", "Au", "Au", "In", "In", "Au", "Au", "Au", "Au", "Au", "In", "In", "Au", "Au", "Au", "Au", "Au", "Au", "In", "In", "Au", "Au", "Au", "Au", "Au", "Au"], "cartesian_positions_angstrom": [[-7.806, 2.212, -16.012], [-3.07, 2.167, -15.984], [-5.493, 3.889, -15.961], [-0.635, 3.93, -15.944], [-1.648, 0.208, -13.638], [-4.684, 0.215, -13.626], [-7.888, 0.557, -13.625], [-6.012, 2.711, -13.504], [-0.284, 2.713, -13.506], [-3.143, 2.689, -13.4], [-0.005, 3.208, -11.374], [-9.434, 5.075, -11.335], [-6.29, 3.21, -11.373], [-6.291, 5.077, -11.334], [-3.144, 5.092, -11.316], [-3.148, 3.241, -11.257], [-7.865, 2.543, -10.493], [-1.56, 0.597, -10.43], [-4.729, 0.598, -10.428], [-7.862, 0.583, -10.436], [-1.57, 2.554, -10.444], [-4.724, 2.554, -10.444], [-7.864, 3.202, -8.655], [-1.569, 5.1, -8.607], [-4.721, 5.1, -8.607], [-7.863, 5.095, -8.612], [-1.565, 3.209, -8.618], [-4.727, 3.209, -8.618], [-3.145, 0.583, -7.717], [-6.294, 0.58, -7.714], [-9.432, 0.58, -7.714], [-9.429, 2.544, -7.721], [-6.299, 2.544, -7.721], [-3.146, 2.548, -7.719], [-6.292, 0.006, -5.895], [-6.293, 3.21, -5.906], [-3.145, 0.008, -5.896], [-3.146, 3.211, -5.904], [-9.435, 0.006, -5.895], [-9.434, 3.21, -5.906], [-7.864, 2.55, -4.994], [-7.864, 0.584, -4.994], [-4.718, 2.55, -4.994], [-4.718, 0.584, -4.994], [-1.573, 2.55, -4.994], [-1.573, 0.584, -4.994], [-4.718, 0.012, -3.178], [-4.718, 3.217, -3.178], [-1.573, 0.012, -3.178], [-1.573, 3.217, -3.178], [-7.864, 0.012, -3.178], [-7.864, 3.217, -3.178], [-6.291, 2.55, -2.27], [-6.291, 0.584, -2.27], [-3.145, 2.55, -2.27], [-3.145, 0.584, -2.27], [-9.436, 2.55, -2.27], [-9.436, 0.584, -2.27], [-3.145, 0.012, -0.454], [-3.145, 3.217, -0.454], [-9.436, 0.012, -0.454], [-9.436, 3.217, -0.454], [-6.291, 0.012, -0.454], [-6.291, 3.217, -0.454], [-4.718, 2.55, 0.454], [-4.718, 0.584, 0.454], [-1.573, 2.55, 0.454], [-1.573, 0.584, 0.454], [-7.864, 2.55, 0.454], [-7.864, 0.584, 0.454], [-1.573, 0.012, 2.27], [-1.573, 3.217, 2.27], [-7.864, 0.012, 2.27], [-7.864, 3.217, 2.27], [-4.718, 0.012, 2.27], [-4.718, 3.217, 2.27], [-3.145, 2.55, 3.178], [-3.145, 0.584, 3.178], [-9.436, 2.55, 3.178], [-9.436, 0.584, 3.178], [-6.291, 2.55, 3.178], [-6.291, 0.584, 3.178], [-9.436, 0.012, 4.994], [-9.436, 3.217, 4.994], [-6.291, 0.012, 4.994], [-6.291, 3.217, 4.994], [-3.145, 0.012, 4.994], [-3.145, 3.217, 4.994], [-1.571, 2.554, 5.903], [-1.574, 0.592, 5.896], [-7.862, 2.553, 5.905], [-7.865, 0.59, 5.898], [-4.718, 2.554, 5.905], [-4.719, 0.592, 5.897], [-1.579, 5.118, 7.707], [-4.722, 5.119, 7.71], [-7.868, 5.115, 7.711], [-1.56, 3.223, 7.726], [-4.711, 3.224, 7.729], [-7.852, 3.219, 7.729], [-0.01, 0.594, 8.607], [-3.152, 0.602, 8.607], [-6.298, 0.595, 8.61], [-3.133, 2.56, 8.63], [-9.422, 2.553, 8.634], [-6.278, 2.554, 8.642], [-0.026, 5.118, 10.417], [-6.303, 5.119, 10.422], [-3.167, 5.142, 10.425], [-3.102, 3.256, 10.454], [-9.385, 3.229, 10.468], [-6.256, 3.233, 10.478], [-7.895, 0.594, 11.26], [-4.747, 0.645, 11.264], [-1.601, 0.647, 11.276], [-1.531, 2.584, 11.374], [-4.668, 2.594, 11.393], [-7.813, 2.531, 11.412], [-8.079, 5.057, 13.354], [-1.814, 0.214, 13.436], [-4.896, 0.351, 13.459], [-3.786, 2.935, 13.798], [-0.672, 2.907, 13.796], [-6.998, 2.566, 13.874], [-0.083, 0.852, 15.577], [-6.49, 4.883, 15.621], [-3.173, 0.887, 15.768], [-4.16, 3.445, 16.607], [0.038, 3.464, 16.679], [-6.79, 2.273, 16.771], [-4.453, 1.22, 18.291], [-9.167, 1.213, 18.328], [-6.816, 4.673, 18.358], [-2.083, 4.694, 18.082], [-6.789, 2.13, 19.77], [-2.106, 2.12, 19.633], [-4.391, 3.797, 19.697], [-9.233, 3.788, 19.684], [-6.822, 4.677, 21.265], [-2.082, 4.712, 21.244], [-4.449, 1.229, 21.279], [-9.168, 1.25, 21.266], [-4.469, 3.798, 22.774], [-9.157, 3.803, 22.769], [-6.817, 2.162, 22.763], [-2.094, 2.186, 22.696], [-4.477, 1.228, 24.321], [-9.152, 1.218, 24.322], [-6.811, 4.638, 24.422], [-2.094, 4.723, 24.256]]}}, {"contact_face": "(100)", "contact_strains_percent": [4.3, -1.1], "area_angstrom2": 32.1, "formula": "Al18Au21Ga18In7N36", "electron_barrier_eV": 2.04, "hole_barrier_eV": 2.15, "interface_energy_J_per_m2": 1.49, "rough_electron_barrier_at_the_opposite_face_eV": 1.91, "k_mesh": [6, 4, 1], "largest_force_eV_per_angstrom": 0.081, "relaxation_settled": true, "thickest_mixed_layer_angstrom": 0.0, "contact_atoms": 28, "contact_atoms_over_3.6_angstrom_from_the_semiconductors": 20, "structure_from_the_learned_potential": {"lattice_angstrom": [[0.0, 5.098, 0.0], [-6.291, 0.0, 0.0], [1.584, 2.526, 41.168]], "species": ["In", "Au", "Au", "Au", "Au", "Au", "Au", "In", "N", "N", "Al", "Al", "Ga", "Ga", "N", "N", "N", "N", "Al", "Al", "N", "N", "Ga", "Ga", "Al", "N", "Al", "N", "Ga", "N", "Ga", "N", "Al", "N", "Al", "N", "Ga", "N", "Ga", "N", "Al", "N", "Al", "N", "Ga", "N", "Ga", "N", "Al", "N", "Al", "N", "Ga", "N", "Ga", "N", "Al", "N", "Al", "N", "Ga", "N", "Ga", "N", "Al", "Al", "N", "N", "N", "N", "Ga", "Ga", "Al", "Al", "N", "N", "N", "N", "Ga", "Ga", "In", "Au", "Au", "Au", "Au", "Au", "Au", "In", "In", "Au", "Au", "Au", "In", "Au", "Au", "Au", "In", "Au", "Au", "Au"], "cartesian_positions_angstrom": [[-3.15, 4.712, -15.91], [-6.295, 4.638, -15.946], [-4.668, 2.166, -15.889], [-1.625, 2.167, -15.885], [-4.749, 0.401, -13.566], [-1.547, 0.401, -13.565], [-3.148, 2.938, -13.55], [-6.29, 2.86, -13.527], [-0.002, 3.216, -11.362], [-3.146, 3.224, -11.33], [-3.145, 5.082, -11.31], [-6.291, 5.082, -11.296], [-4.717, 2.552, -10.47], [-1.575, 2.551, -10.47], [-1.571, 0.596, -10.425], [-4.72, 0.596, -10.426], [-4.722, 3.208, -8.642], [-1.571, 3.208, -8.642], [-4.717, 5.097, -8.595], [-1.573, 5.097, -8.595], [-3.146, 0.582, -7.715], [-6.291, 0.582, -7.715], [-3.146, 2.549, -7.723], [-0.0, 2.548, -7.72], [-6.29, 0.008, -5.892], [-6.291, 3.211, -5.907], [-3.145, 0.008, -5.892], [-3.146, 3.211, -5.909], [-1.573, 2.55, -4.994], [-1.573, 0.584, -4.994], [-4.718, 2.55, -4.994], [-4.718, 0.584, -4.994], [-4.718, 0.012, -3.178], [-4.718, 3.217, -3.178], [-1.573, 0.012, -3.178], [-1.573, 3.217, -3.178], [-6.291, 2.55, -2.27], [-6.291, 0.584, -2.27], [-3.145, 2.55, -2.27], [-3.145, 0.584, -2.27], [-3.145, 0.012, -0.454], [-3.145, 3.217, -0.454], [-6.291, 0.012, -0.454], [-6.291, 3.217, -0.454], [-4.718, 2.55, 0.454], [-4.718, 0.584, 0.454], [-1.573, 2.55, 0.454], [-1.573, 0.584, 0.454], [-1.573, 0.012, 2.27], [-1.573, 3.217, 2.27], [-4.718, 0.012, 2.27], [-4.718, 3.217, 2.27], [-3.145, 2.55, 3.178], [-3.145, 0.584, 3.178], [-6.291, 2.55, 3.178], [-6.291, 0.584, 3.178], [-6.291, 0.012, 4.994], [-6.291, 3.217, 4.994], [-3.145, 0.012, 4.994], [-3.145, 3.217, 4.994], [-1.572, 2.552, 5.896], [-1.573, 0.588, 5.902], [-4.718, 2.551, 5.896], [-4.719, 0.588, 5.901], [-4.717, 5.112, 7.709], [-1.572, 5.114, 7.712], [-4.717, 3.218, 7.723], [-1.572, 3.218, 7.723], [-3.148, 0.588, 8.618], [-6.288, 0.588, 8.617], [-6.29, 2.547, 8.611], [-3.144, 2.547, 8.612], [-3.142, 5.121, 10.437], [-0.003, 5.121, 10.437], [-6.287, 3.236, 10.45], [-3.145, 3.236, 10.45], [-1.573, 0.625, 11.253], [-4.719, 0.61, 11.287], [-4.716, 2.544, 11.337], [-1.57, 2.542, 11.352], [-4.721, 0.275, 13.464], [-1.587, 0.336, 13.494], [0.015, 2.909, 13.587], [-3.185, 2.907, 13.59], [-0.043, 4.699, 15.852], [-3.083, 4.699, 15.856], [-4.721, 2.052, 15.925], [-1.572, 2.131, 15.882], [-4.714, 0.351, 18.213], [-3.142, 2.983, 18.196], [-6.285, 2.983, 18.2], [-1.564, 0.461, 18.281], [-1.57, 2.201, 20.565], [-4.71, 2.075, 20.568], [-3.161, 4.654, 20.569], [0.025, 4.654, 20.569], [-4.712, 0.354, 22.927], [-3.139, 2.98, 22.936], [-6.28, 2.981, 22.936], [-1.561, 0.466, 22.853]]}, "structure_relaxed_in_r2scan": {"lattice_angstrom": [[0.0, 5.098, 0.0], [-6.291, 0.0, 0.0], [1.58, 2.536, 41.151]], "species": ["In", "Au", "Au", "Au", "Au", "Au", "Au", "In", "N", "N", "Al", "Al", "Ga", "Ga", "N", "N", "N", "N", "Al", "Al", "N", "N", "Ga", "Ga", "Al", "N", "Al", "N", "Ga", "N", "Ga", "N", "Al", "N", "Al", "N", "Ga", "N", "Ga", "N", "Al", "N", "Al", "N", "Ga", "N", "Ga", "N", "Al", "N", "Al", "N", "Ga", "N", "Ga", "N", "Al", "N", "Al", "N", "Ga", "N", "Ga", "N", "Al", "Al", "N", "N", "N", "N", "Ga", "Ga", "Al", "Al", "N", "N", "N", "N", "Ga", "Ga", "In", "Au", "Au", "Au", "Au", "Au", "Au", "In", "In", "Au", "Au", "Au", "In", "Au", "Au", "Au", "In", "Au", "Au", "Au"], "cartesian_positions_angstrom": [[-3.148, 4.722, -15.935], [-6.293, 4.575, -16.019], [-4.658, 2.164, -15.92], [-1.636, 2.164, -15.92], [-4.77, 0.388, -13.588], [-1.526, 0.389, -13.588], [-3.148, 2.926, -13.539], [-6.292, 2.852, -13.53], [-0.0, 3.228, -11.355], [-3.146, 3.234, -11.331], [-3.146, 5.091, -11.321], [-6.291, 5.095, -11.298], [-4.717, 2.559, -10.476], [-1.575, 2.559, -10.476], [-1.575, 0.604, -10.414], [-4.716, 0.604, -10.414], [-4.719, 3.211, -8.637], [-1.572, 3.211, -8.637], [-4.716, 5.103, -8.601], [-1.575, 5.103, -8.6], [-3.146, 0.585, -7.707], [-6.291, 0.584, -7.71], [-3.146, 2.548, -7.726], [-0.0, 2.548, -7.725], [-6.291, 0.007, -5.894], [-6.291, 3.21, -5.907], [-3.145, 0.007, -5.893], [-3.145, 3.211, -5.907], [-1.573, 2.55, -4.994], [-1.573, 0.584, -4.994], [-4.718, 2.55, -4.994], [-4.718, 0.584, -4.994], [-4.718, 0.012, -3.178], [-4.718, 3.217, -3.178], [-1.573, 0.012, -3.178], [-1.573, 3.217, -3.178], [-6.291, 2.55, -2.27], [-6.291, 0.584, -2.27], [-3.145, 2.55, -2.27], [-3.145, 0.584, -2.27], [-3.145, 0.012, -0.454], [-3.145, 3.217, -0.454], [-6.291, 0.012, -0.454], [-6.291, 3.217, -0.454], [-4.718, 2.55, 0.454], [-4.718, 0.584, 0.454], [-1.573, 2.55, 0.454], [-1.573, 0.584, 0.454], [-1.573, 0.012, 2.27], [-1.573, 3.217, 2.27], [-4.718, 0.012, 2.27], [-4.718, 3.217, 2.27], [-3.145, 2.55, 3.178], [-3.145, 0.584, 3.178], [-6.291, 2.55, 3.178], [-6.291, 0.584, 3.178], [-6.291, 0.012, 4.994], [-6.291, 3.217, 4.994], [-3.145, 0.012, 4.994], [-3.145, 3.217, 4.994], [-1.573, 2.552, 5.899], [-1.573, 0.591, 5.897], [-4.718, 2.552, 5.901], [-4.718, 0.591, 5.897], [-4.718, 5.116, 7.711], [-1.573, 5.117, 7.712], [-4.718, 3.22, 7.722], [-1.572, 3.222, 7.719], [-3.146, 0.596, 8.608], [-6.29, 0.596, 8.608], [-6.293, 2.552, 8.62], [-3.142, 2.552, 8.621], [-3.143, 5.13, 10.435], [-0.002, 5.13, 10.435], [-6.292, 3.244, 10.446], [-3.141, 3.244, 10.446], [-1.573, 0.641, 11.241], [-4.718, 0.628, 11.269], [-4.717, 2.558, 11.349], [-1.571, 2.553, 11.376], [-4.719, 0.243, 13.458], [-1.579, 0.292, 13.469], [0.046, 2.864, 13.619], [-3.203, 2.864, 13.62], [-0.059, 4.697, 15.877], [-3.079, 4.696, 15.878], [-4.718, 1.999, 16.003], [-1.573, 2.138, 15.912], [-4.715, 0.295, 18.217], [-3.13, 2.993, 18.217], [-6.301, 2.993, 18.216], [-1.569, 0.508, 18.325], [-1.569, 2.243, 20.559], [-4.714, 2.047, 20.544], [-3.191, 4.664, 20.56], [0.054, 4.663, 20.56], [-4.713, 0.307, 22.897], [-3.137, 2.989, 22.897], [-6.29, 2.989, 22.897], [-1.567, 0.514, 22.796]]}}], "notes_on_the_results": {"notes": ["the search could add or remove atoms at the chemical potentials given, as if from a reservoir, and the interface energy includes what that gained; had the two crystals been their only source, with pure elements left over or the alloy's proportions shifted, the same cells would give 1.47 J/m², or less if those elements reacted in turn"]}, "run_times": ["structure search with the learned potential PET-MAD, 2 runs (100 to 150 atoms): 425 to 877 s each on 16 vCPUs (AMD EPYC).", "r²SCAN relaxation in our DFT code, 2 runs (100 to 150 atoms): 148 to 275 s each on 16 vCPUs (AMD EPYC).", "r²SCAN single point in our DFT code (150 atoms): 1,778 s on 16 vCPUs (Intel Xeon).", "r²SCAN single point in our DFT code (100 atoms): 134 s on 16 vCPUs (AMD EPYC)."]}